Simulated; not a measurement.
{"formula": "Mg2Sn", "space_group": "Fm-3m", "property": "self-trapping of a carrier as a small polaron", "of": {"carrier": "hole"}, "method": {"name": "r²SCAN supercell at one k-point, searched from several distortions in PBEsol, with the carrier's self-interaction avoided by taking its energy from an orbital of the distorted, neutral cell and its forces from a run with a twentieth of it", "program": "VASP 6.6.1, with our DFT code for the permittivities", "known_error": "In 34 cases in oxides and halides, of which only three were free holes, it agreed with measurement on whether a carrier traps itself."}, "notes": ["A starting distortion around a single atom was calculated for Sn, and for no other element.", "The values leave out spin–orbit coupling.", "The remaining notes are on the crystal's structure and ground state.", "With spin–orbit coupling a gap in r²SCAN is usually too narrow, so it needn't be nearer the real one than the gap without."], "caution": "The crystal's structure or ground state is in some doubt; see the notes after the results.", "structure": {"cell": {"a": 6.76}, "sites": [["Mg", "8c", 0.25, 0.25, 0.25], ["Sn", "4a", 0, 0, 0]], "relaxed_in": "r²SCAN", "starting_structure": "a measured one from the Crystallography Open Database"}, "values": {"trapping_energy_eV": 0.0}, "ground_state": {"method": "r²SCAN", "program": "our DFT code", "energy_above_hull_meV_per_atom": 0, "magnetic_order": "none"}, "notes_on_the_results": {"notes": ["The supercell has 48 atoms, and its images lie 11.7 Å apart. In that cell, at one mean-value k-point, away from Γ, VASP relaxed one starting distortion with PBEsol, in which it never bound the hole, and then that one with r²SCAN. In r²SCAN, at that k-point, the undistorted cell's highest filled orbital is 87% on Sn and 13% on Mg, counting only what lies within spheres about the atoms.", "No self-trapped hole was found. From the likeliest starting structure it spread too far to count as localised in both functionals, even when the forces that it exerts on the atoms were artificially increased. So the trapping energy is given as 0. A large polaron, wider than the cell, isn't ruled out.", "The remaining notes are on the crystal's structure and ground state.", "In r²SCAN, a gap as narrow as this crystal's is often half the real one, or less."]}, "run_times": {"this_property": ["Our DFT code, r²SCAN single point (3 atoms, 5×5×5 k-mesh): 3 s on 4 vCPUs (Intel Xeon 6975P-C).", "Our DFT code, r²SCAN DFPT Γ-point phonons, permittivity and Born charges with their ground state (3 atoms, 6×6×6 k-mesh, 9×9×9 k-mesh for the density and further k-points of its own for the field's response): 38 s on 4 vCPUs (AMD EPYC)."]}}